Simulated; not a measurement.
{"formula": "Ag2CuNpO6", "space_group": "C2/m", "property": "magnetic ground state among collinear orders", "method": {"name": "r²SCAN+U (U = 3 eV on Cu)", "program": "dft", "known_error": "It can choose the wrong order, or give one to a crystal that really has none, and on three antiferromagnets of divalent Cu in our tests, r²SCAN with a U made the strongest coupling 1.3 to 1.9 times the measured one."}, "notes": ["The moments are spins alone, and a site's is that within a sphere whose radius is about 0.4 of its atom's shortest bond.", "A label such as O2 counts that element's sites, in the structure's order.", "The values with spin–orbit coupling rest on a further run, with no atom moved and the spins started along c. All the others leave it out.", "The polarisation is averaged over about 0.1 eV."], "caution": "Some of these results are doubtful; see the notes after them.", "structure": {"cell": {"a": 10.691, "b": 5.526, "c": 4.916, "beta": 114.63}, "sites": [["Ag", "4i", 0.2314, 0, 0.685], ["Cu", "2a", 0, 0, 0], ["Np", "2d", 0, 0.5, 0.5], ["O", "4i", 0.3273, 0, 0.1827], ["O", "8j", 0.0756, 0.2319, 0.2971]], "relaxed_in": "r²SCAN+U (U = 3 eV on Cu)", "starting_structure": "a calculated one from the Alexandria database"}, "values": {"magnetic_order": "ferrimagnetic", "kind_of_order_is_decided_in_this_method": false, "net_moment_μB_per_formula_unit": 0.05, "magnetisation_T": 0.004, "site_moments_μB": {"Ag": -0.06, "Cu": 0.25, "Np": 0.15, "O2": -0.05}, "spin_polarisation_at_fermi_level_percent": 61, "with_spin_orbit": {"sizes_of_spin_moments_μB": {"Cu": 0.26}}, "without_it_on_the_same_k_points": {"sizes_of_spin_moments_μB": {"Cu": 0.25}}, "list_of_orders": [{"order": "parallel spins on Cu", "energy_meV_per_magnetic_atom": 0}, {"order": "spins opposed in all of the Cu–Cu pairs at 6.02 Å", "energy_meV_per_magnetic_atom": 0.5}, {"order": "no moments", "energy_meV_per_magnetic_atom": 6.4}]}, "ground_state": {"method": "r²SCAN+U", "program": "dft", "energy_above_hull_meV_per_atom": 78}, "notes_on_the_results": {"notes": ["By their coarse meshes of k-points, the list's energies can be several meV off.", "The magnetic order is undecided, since the lowest states are too close to rank with confidence. The values are for one of them. The sites' moments are largely cancelled by an opposed spin that is spread over the other atoms and between them.", "This is the lowest state found from ten collinear starts. The list's distances and energies, per Cu or Np atom, are from rougher runs with fewer k-points, on the structure relaxed from parallel spins. With the full k-points, and relaxed only where that promised a gain, the best other state whose large spins aren't parallel lies 1.5 meV per Cu or Np atom higher.", "The electrons with a U may settle in several states, and this is the lowest that a search found in this cell.", "It isn't a half-metal: the spin of the negative moments has a gap of 0.18 eV, but the Fermi level lies 0.07 eV below it.", "The crystal comes out as a metal with its U, which suits insulators: a U favours moments, and an order of charges or orbitals that would open a gap can be missed."]}}